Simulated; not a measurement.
{"formula": "ScNi4B", "space_group": "P6/mmm", "property": "Bader charges", "method": {"name": "r²SCAN, with Bader's analysis of the density", "program": "our DFT code", "known_error": "In our tests on over 100 crystals, our DFT code's and VASP's mean charges of an element differed by 0.01 e in the median, and by about 0.3 e at most, in perchlorates, where our DFT code's match a calculation with all the electrons."}, "notes": ["Sites are numbered by element in the order of the structure's list, and are given only where an element's atoms differ by 0.05 e or more.", "A Bader charge is not an oxidation state: in a salt it's usually smaller, and in an alloy it also counts how the atoms share the space.", "Our own script averages the atoms' charges, and gives any maximum of the density on a bond between two like atoms of a non-metal or metalloid to those atoms.", "Electrons between the atoms, as in an electride, count as an atom's unless the density has a maximum there."], "values": {"mean_charges_e": {"Sc": 1.66, "Ni": -0.34, "B": -0.28}, "charges_of_unlike_sites_e": {"Ni1": -0.4, "Ni2": -0.33}, "mean_basin_volumes_Å3": {"Sc": 10.6, "Ni": 12.6, "B": 7.5}}, "structure": {"cell": {"a": 4.813, "c": 6.838}, "sites": [["Sc", "1a", 0, 0, 0], ["Sc", "1b", 0, 0, 0.5], ["Ni", "2c", "1/3", "2/3", 0], ["Ni", "6i", 0.5, 0, 0.2907], ["B", "2d", "1/3", "2/3", 0.5]], "relaxed_in": "r²SCAN", "starting_structure": "a calculated one from the Alexandria database"}, "ground_state": {"method": "r²SCAN", "program": "our DFT code", "energy_above_hull_meV_per_atom": 18, "magnetic_order": "none"}, "run_times": {"this_property": ["Our DFT code, r²SCAN single point with Bader charges (12 atoms, 800 k-points): 55 s on 4 vCPUs (AMD EPYC)."]}}